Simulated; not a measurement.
{"formula": "CdZn3Se4", "space_group": "P-4m2", "property": "point defect", "of": {"defect": "Nd on Cd's site"}, "method": {"name": "r²SCAN+rVV10 supercell at one k-point, searched from several starting structures in PBEsol, corrected for its size, and set against HSE06's band edges, with the 4f electrons of Nd held in the core, as many as Nd³⁺ has", "program": "VASP 6.6.1, with our DFT code for the band edges and the permittivity, and pydefect 0.10.1 for the correction", "known_error": "This sort of defect wasn't checked systematically, but donors' levels deeper than 0.1 eV were 0.4 eV from measured ones on average, and anion vacancies' 0.6 eV; any level at which the 4f shell of Nd gains or loses an electron is missing, and so is any charge that needs one; formation energies were 0.5 eV off for Schottky and Frenkel pairs, nearly all in halides, and a like calculation of neutral oxygen vacancies was 0.8 eV off."}, "notes": ["Charges from +1 to −1 were calculated, in a supercell of 64 atoms whose images lie 11.5 Å apart. There, at one mean-value k-point, away from Γ, VASP relaxed eight defect structures with PBEsol, and then, with r²SCAN+rVV10, the best at each charge that the defect held. A relaxation stops, often at its first step in the second functional, once it is predicted to gain under 4 meV more in the first or 8 meV in the second, and that gain is counted. One that runs out of steps may have up to 50 meV left. The size correction (after Kumagai and Oba) uses a static permittivity of 9.5 to 9.6 by axis.", "Only the nearest neighbours are listed, so longer bonds may be left out.", "The remaining notes are on the crystal's structure and ground state.", "The gap in r²SCAN+rVV10 is typically 20 to 30% too narrow, by our tests."], "caution": "Some of these results are doubtful; see the notes after them.", "structure": {"cell": {"a": 4.051, "c": 11.604}, "sites": [["Cd", "1a", 0, 0, 0], ["Zn", "1d", 0, 0, 0.5], ["Zn", "2f", 0.5, 0.5, 0.2616], ["Se", "2g", 0, 0.5, 0.1432], ["Se", "2g", 0, 0.5, 0.6192]], "relaxed_in": "r²SCAN+rVV10", "starting_structure": "a calculated one from the Alexandria database"}, "values": {"host_band_gap_eV": 2.11, "stable_charges": [1, 0], "transition_levels": [{"charges": "+1/0", "above_valence_band_eV": 2.09, "below_conduction_band_eV": 0.02, "kind": "shallow donor"}], "formation_energy_with_fermi_level_at_valence_band_top_eV": {"+1": 0.19, "0": 2.27}, "formation_energy_with_fermi_level_in_mid_gap_eV": 1.24, "growth_for_these_energies": {"favours_the_defect": "most", "chemical_potentials_from_elements_at_0_K_eV": {"Nd": -3.39, "Cd": 0.0}, "in_equilibrium_with": ["the phases into which the crystal would decompose, in its place", "elemental Cd", "solid ZnSe from the Materials Project", "solid Nd₂Se₃ (structure by analogy)"]}}, "ground_state": {"method": "r²SCAN+rVV10", "program": "our DFT code", "energy_above_hull_meV_per_atom": 10, "magnetic_order": "none"}, "notes_on_the_results": {"notes": ["Aligned by the mean electrostatic potential, HSE06's valence-band top lies 0.31 eV below r²SCAN+rVV10's, and its conduction-band bottom 0.26 eV above r²SCAN+rVV10's, whose gap is 1.54 eV with the supercell's settings. Unless it is said below, a deep level stays put while those edges move, so its depth changes by that edge's shift.", "The level (+1/0) is shallow: no deeper state of its electron was found by a search that began in PBEsol, and a hydrogen-like model with a calculated band mass of 0.13 free-electron masses binds it by roughly 0.019 eV.", "At a charge of +1, it has 4 Se at 2.78 Å, where Cd had 4 Se at 2.62 Å.", "These energies put the crystal 10 meV per atom above its competing phases of other formulas, which is within the functional's error, so it is taken as level with them, which narrows the chemical potentials' range or fixes them.", "The 4f electrons of Nd are held in the core, so any band edge, level or trapping that they would bring is left out. At a charge of −1 the extra electrons spread widely from each of the search's usual starting structures that settled in PBEsol, whose conduction band lies too low. So four distorted starting structures were relaxed again at a k-point where that band lies 0.75 eV higher. None gave a settled structure with those electrons localised in the gap. A DX centre isn't ruled out."]}, "run_times": {"this_property": ["Our DFT code, r²SCAN single point, 2 runs (8 atoms): 9 s (50 k-points) and 14 s (196 k-points) on 4 vCPUs (AMD EPYC).", "Our DFT code, r²SCAN single point with band energies, 3 runs (8 atoms): from 7 s (50 k-points, bands at 3 k-points) to 16 s (50 k-points, bands at 58 k-points) on 4 vCPUs (AMD EPYC), summing to 33 s.", "Our DFT code, HSE06 single point (8 atoms, 50 k-points): 25 s on 16 vCPUs (AMD EPYC).", "Our DFT code, r²SCAN DFPT Γ-point phonons, permittivity and Born charges with their ground state (8 atoms, 100 k-points, 324-point k-mesh for the density and further k-points of its own for the field's response): 54 s on 16 vCPUs (AMD EPYC).", "pydefect, finite-size charge corrections, 7 runs: 2 to 3 s each on 4 vCPUs (AMD EPYC), summing to 18 s.", "Its runs, timed or not, include those on the perfect crystal, and any on an element, but not those behind its hull of competing phases."]}}